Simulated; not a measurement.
{"formula": "NbMnNiIr", "space_group": "Pmmm", "property": "optical response and colour of a metal", "method": {"name": "r²SCAN", "program": "dft", "known_error": "In our tests on 21 metals, its reflectance near 633 nm missed the measured one by 4 percentage points in the median, but by 19 to 28 in copper, TiN and AuAl₂, and in an earlier test by 38 in VN."}, "notes": ["The spectrum is that of independent particles, without local fields or spin–orbit coupling. The free electrons' damping isn't calculated, but taken as 0.1 eV. The transitions between bands are smeared by 0.1 eV, and their lifetimes, which would smooth peaks and dips, are left out.", "A reflectance is a flat surface's at normal incidence, and the colour is that of its mirror reflection in daylight. They and ε are means over polarisations. The film is free-standing and has that mean ε, and the sunlight is AM1.5G. The sphere is far smaller than the wavelength, and a value for a range is a mean over photon energy.", "These are the figures of the magnetic order that is given, and can change much with that order. The plasma energy and colour can be far off if the moments are false.", "The lowest plasmon is taken as the first energy at which ε₁ rises through zero with an ε₂ under 2, or under 5 if that zero is sharp. The strongest peak of energy loss can lie far higher. Over 8 eV ε₁ often grazes zero, so the plasmon can be many eV wide, and another zero could have counted. Its energy hasn't been tested against measurement.", "The remaining notes are on the crystal's structure and ground state.", "r²SCAN can give a metal moments that are too large, or that the real one lacks, and can choose the wrong order."], "values": {"unscreened_plasma_energy_of_free_electrons_eV": 4.65, "least_unscreened_plasma_energy_over_polarisations_eV": 4.04, "polarisation_of_plasmon_and_onset": "along c", "lowest_plasmon_eV": 15.09, "interband_onset_eV": null, "reflectance_percent": {"450 nm": 63, "550 nm": 62, "633 nm": 62, "650 nm": 62}, "permittivity_at_633_nm": {"ε1": 9.4, "ε2": 42}, "interband_ε2": {"0.5 eV": 33, "0.75 eV": 27, "1 eV": 29, "1.25 eV": 33, "1.5 eV": 36, "2 eV": 41, "3 eV": 24, "5 eV": 9.8}, "colour_CIELAB": {"L*": 83, "a*": 0, "b*": 0, "C*": 0}, "sunlight_absorbed_by_an_opaque_piece_percent": 39, "daylight_through_a_10_nm_film_percent": 10, "width_of_hyperbolic_range_eV": 0.0, "absorption_of_a_small_sphere_in_water_um2_per_um3": {"400 to 700 nm": 8.1, "700 to 1350 nm": 3.1}, "mean_interband_ε2_from_800_to_2500_nm": 31}, "structure": {"cell": {"a": 3.807, "b": 3.883, "c": 3.74}, "sites": [["Nb", "1a", 0, 0, 0], ["Mn", "1f", 0.5, 0.5, 0], ["Ni", "1g", 0, 0.5, 0.5], ["Ir", "1d", 0.5, 0, 0.5]], "relaxed_in": "r²SCAN", "starting_structure": "a calculated one from the Alexandria database"}, "ground_state": {"method": "r²SCAN", "program": "dft", "energy_above_hull_meV_per_atom": 75, "magnetic_order": "ferromagnetic"}, "notes_on_the_results": {"notes": ["The free electrons' plasma energy is 4.65 eV (4.5 along a, 4.0 along b and 5.3 along c). The plasmon is given for light polarised along c, where the crystal conducts best. That polarisation's ε₁ first rises through zero at 0.88 eV, but with an ε₂ of 24 that is too damped to count as a plasmon. The lowest zero that is sharp, or has little loss, is the plasmon at 15.09 eV.", "Up to 8 eV, the mean ε₂ of the transitions between bands has a local peak of 42 at 2.0 eV. For light polarised along c, the ε₂ of the transitions between bands is already over 1 at 0.3 eV, the lowest energy that is looked at, so no onset is given. A clear window, in which it stays under 1 just above the plasmon, is looked for only where the plasmon lies under 5 eV.", "At 633 nm, depending on the polarisation, it reflects 64% along a, 62% along b and 61% along c, a contrast of 3 points.", "The absorption of a small sphere of it in water has no strong, clear peak between 0.5 and 5 eV, but rises to 48 μm² per μm³ by 5 eV. The sphere's plasmon needs ε₁ near −3.5 and a small ε₂.", "From 2.32 eV to 2.73 eV, ε₁ is negative for one polarisation and positive for another, and that is the widest of several such stretches. But to count as hyperbolic it has to be larger in size than ε₂ in both, and no such range is 0.05 eV wide. Within that stretch it comes nearest at 2.44 eV, where ε is −6.2 + 43i along a, 3.4 + 27i along b and −1.2 + 36i along c."]}, "run_times": {"this_property": ["r²SCAN single point with independent-particle optics (4 atoms, 3,744 k-points, 1,872-point k-mesh for the optics, 72 bands, k·p interpolation between the k-points, spin-polarised): 55 s on 16 vCPUs (AMD EPYC)."]}}